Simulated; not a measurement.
{"formula": "K2GeAs2", "space_group": "Ibam", "property": "Bader charges", "method": {"name": "r²SCAN+rVV10, with Bader's analysis of the density", "program": "our DFT code", "known_error": "In our tests on over 100 crystals, our DFT code's and VASP's mean charges of an element differed by 0.01 e in the median, and by about 0.3 e at most, in perchlorates, where our DFT code's match a calculation with all the electrons."}, "notes": ["A Bader charge is not an oxidation state: in a salt it's usually smaller, and in an alloy it also counts how the atoms share the space.", "Our own script averages the atoms' charges, and gives any maximum of the density on a bond between two like atoms of a non-metal or metalloid to those atoms."], "caution": "The crystal's structure or ground state is in some doubt; see the notes after the results.", "values": {"mean_charges_e": {"K": 0.78, "Ge": 0.42, "As": -0.99}, "mean_basin_volumes_Å3": {"K": 23.5, "Ge": 18.1, "As": 42.9}}, "structure": {"cell": {"a": 6.957, "b": 13.291, "c": 6.528}, "sites": [["K", "8j", 0.1662, 0.3575, 0], ["Ge", "4a", 0, 0, 0.25], ["As", "8j", 0.1736, 0.1039, 0]], "relaxed_in": "r²SCAN+rVV10", "starting_structure": "a measured one from the Crystallography Open Database"}, "ground_state": {"method": "r²SCAN+rVV10", "program": "our DFT code", "energy_above_hull_meV_per_atom": 0, "magnetic_order": "none"}, "notes_on_the_results": {"notes": ["The remaining notes are on the crystal's structure and ground state.", "At its size, the gap in r²SCAN+rVV10 is typically 20 to 40% too narrow, by our tests, and can be under half the real one."]}, "run_times": {"this_property": ["Our DFT code, r²SCAN+rVV10 single point with Bader charges (10 atoms, 128 k-points): 32 s on 4 vCPUs (AMD EPYC)."]}}